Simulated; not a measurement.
{"formula": "RbCo2SbCl8", "space_group": "R-3", "property": "Bader charges", "method": {"name": "r²SCAN+U+rVV10 (U = 2.3 eV on Co), with Bader's analysis of the density", "program": "our DFT code", "known_error": "In our tests on over 100 crystals, our DFT code's and VASP's mean charges of an element differed by 0.01 e in the median, and by about 0.3 e at most, in perchlorates, where our DFT code's match a calculation with all the electrons."}, "notes": ["Sites are numbered by element in the order of the structure's list, and are given only where an element's atoms differ by 0.05 e or more.", "A Bader charge is not an oxidation state: in a salt it's usually smaller, and in an alloy it also counts how the atoms share the space.", "Our own script averages the atoms' charges, and gives any maximum of the density on a bond between two like atoms of a non-metal or metalloid to those atoms.", "The values leave out spin–orbit coupling.", "The remaining notes are on the crystal's structure and ground state.", "In our tests on five chlorides and bromides, the gap in r²SCAN with a U was up to 1.5 eV too narrow.", "r²SCAN+U+rVV10 can choose the wrong magnetic order, or give one to a crystal that really has none."], "values": {"mean_charges_e": {"Rb": 0.9, "Co": 1.22, "Sb": 1.72, "Cl": -0.63}, "charges_of_unlike_sites_e": {"Cl1": -0.67, "Cl2": -0.62}, "mean_basin_volumes_Å3": {"Rb": 29.4, "Co": 12.9, "Sb": 18.5, "Cl": 30.3}}, "structure": {"cell": {"a": 6.348, "c": 27.182}, "sites": [["Rb", "3a", 0, 0, 0], ["Co", "6c", 0, 0, 0.2508], ["Sb", "3b", 0, 0, 0.5], ["Cl", "6c", 0, 0, 0.3317], ["Cl", "18f", 0.0172, 0.351, 0.5565]], "relaxed_in": "r²SCAN+U+rVV10 (U = 2.3 eV on Co)", "starting_structure": "a calculated one from the Alexandria database"}, "ground_state": {"method": "r²SCAN+U+rVV10", "program": "our DFT code", "energy_above_hull_meV_per_atom": 77, "magnetic_order": "antiferromagnetic"}, "run_times": {"this_property": ["Our DFT code, r²SCAN+U+rVV10 single point with Bader charges (12 atoms, 196 k-points, spin-polarised): 59 s on 16 vCPUs (Intel Xeon)."]}}